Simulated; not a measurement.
{"formula": "C15H8O7S", "space_group": "P-1", "property": "spin–orbit splittings at the band edges", "method": {"name": "r²SCAN with spin–orbit coupling", "program": "dft", "known_error": "In our tests on 11 semiconductors with no atom heavier than tellurium, r²SCAN's split-off energies were typically 5% under the measured ones (in Carrier and Wei, arXiv:cond-mat/0403409), while its gaps are usually too narrow, and its spin splittings have had only one test against measurement (Sakano et al., arXiv:1205.3005)."}, "notes": ["The bands, and so the gap, were made self-consistent with spin–orbit coupling, with no atom moved.", "The crystal has an inversion, which with time reversal keeps every level twofold, so no band's spins are split.", "Coordinates of k are in the reciprocal axes of the conventional cell."], "caution": "The crystal's structure or ground state is in some doubt; see the notes after the results.", "values": {"r²SCAN_gap_without_the_coupling_eV": 1.54, "r²SCAN_gap_with_the_coupling_eV": 1.54, "valence_top_at": "near k = (0.42, 0.33, 0.08)", "conduction_bottom_at": "zone-boundary point k = (0.5, 0, 0)", "valence_spin_splitting_meV": 0, "valence_spin_splitting_coefficient_α_eV_Å": 0, "conduction_spin_splitting_meV": 0, "conduction_spin_splitting_coefficient_α_eV_Å": 0}, "structure": {"cell": {"a": 9.156, "b": 9.095, "c": 9.483, "alpha": 68.35, "beta": 63.8, "gamma": 61.03}, "sites": [["C", "2i", 0.0005, 0.094, 0.1629], ["C", "2i", 0.0244, 0.646, 0.1153], ["C", "2i", 0.0424, 0.5161, 0.2519], ["C", "2i", 0.0264, 0.9475, 0.2987], ["C", "2i", 0.1121, 0.2978, 0.947], ["C", "2i", 0.1373, 0.8514, 0.8956], ["C", "2i", 0.1286, 0.1721, 0.082], ["C", "2i", 0.153, 0.7194, 0.0353], ["C", "2i", 0.1777, 0.4579, 0.31], ["C", "2i", 0.1749, 0.8985, 0.3523], ["C", "2i", 0.2941, 0.6585, 0.0929], ["C", "2i", 0.2782, 0.1144, 0.1398], ["C", "2i", 0.3052, 0.5303, 0.2277], ["C", "2i", 0.2911, 0.9739, 0.279], ["C", "2i", 0.3785, 0.9093, 0.6739], ["H", "2i", 0.1837, 0.3571, 0.4161], ["H", "2i", 0.1854, 0.7942, 0.4553], ["H", "2i", 0.3522, 0.8442, 0.6172], ["H", "2i", 0.3928, 0.7141, 0.0304], ["H", "2i", 0.414, 0.4842, 0.2715], ["H", "2i", 0.364, 1.0383, 0.6062], ["H", "2i", 0.4015, 0.9345, 0.3186], ["H", "2i", 0.5103, 0.836, 0.6847], ["O", "2i", 0.0663, 0.1369, 0.6338], ["O", "2i", 0.0779, 0.5651, 0.6708], ["O", "2i", 0.2287, 0.382, 0.8708], ["O", "2i", 0.2585, 0.9198, 0.8347], ["O", "2i", 0.3499, 0.3114, 0.6045], ["O", "2i", 0.3505, 0.5671, 0.6433], ["O", "2i", 0.3883, 0.1793, 0.0774], ["S", "2i", 0.2707, 0.4509, 0.6831]], "relaxed_in": "r²SCAN+rVV10", "starting_structure": "a measured one from the Crystallography Open Database"}, "ground_state": {"method": "r²SCAN+rVV10", "program": "dft", "energy_above_hull_meV_per_atom": 311, "magnetic_order": "none"}, "notes_on_the_results": {"notes": ["Without the coupling, neither edge is a threefold level that lies clear of the other bands, so no split-off energy is given.", "The remaining notes are on the crystal's structure and ground state.", "Its volume ends 7% smaller than in the measured structure from which it began. The calculation leaves out thermal and zero-point expansion.", "In our tests on crystals of molecules, so narrow a gap in r²SCAN+rVV10 was typically 25 to 40% narrower than HSE06's, which may itself be too narrow."]}, "run_times": {"this_property": ["r²SCAN single point, 2 runs (62 atoms): 18 s (3×3×3 k-mesh) and 26 s (4×4×4 k-mesh) on 16 vCPUs (Intel Xeon).", "r²SCAN single point with band energies, 2 runs (62 atoms, 3×3×3 k-mesh): 30 s (bands at 46 k-points) and 54 s (bands at 106 k-points) on 16 vCPUs (Intel Xeon).", "r²SCAN+SOC single point with band energies (62 atoms, 3×3×3 k-mesh, with a search for the band edges over many further k-points): 47 s on 16 vCPUs (Intel Xeon).", "Together these used 47 vCPU-minutes."]}}